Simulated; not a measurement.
{"formula": "DyAuSn", "space_group": "P6_3mc", "property": "Mössbauer parameters", "of": {"nucleus": "197Au"}, "method": {"name": "r²SCAN", "program": "our DFT code", "known_error": "Those of linear gold(I) were 11 to 38% too small, and those of square-planar gold(III) up to 1.9 mm/s off, most of all where the measured one is near zero."}, "notes": ["Spin–orbit coupling is left out, which can move the gradients at and beside Au and Sn. In our tests it moved some heavy elements' by next to nothing, and Bi's in Bi₂Se₃ by over half.", "The line was fitted to shifts from −1.47 to +2.45 mm/s, so one outside that range may be further off.", "The remaining notes are on the crystal's structure and ground state.", "A real form can lie above another if it is made at high pressure or temperature. DFT can also misrank two forms, as r²SCAN puts rutile above anatase, and hcp Co above bcc.", "Dy is calculated as trivalent, with its 4f electrons held in the core, so their moment and levels are left out. Its PAW file is pslibrary's, regenerated with an added f projector that was set by agreement with VASP.", "The ground state's values with spin–orbit coupling are our DFT code's without it, plus the changes that VASP finds in r²SCAN, since our DFT code can't add it with our PAW files that hold 4f electrons in the core."], "values": {"sites": {"Au": {"isomer_shift_mm_per_s": null, "quadrupole_splitting_mm_per_s": 0.36, "Vzz_1e21_V_per_m2": 3.38, "asymmetry": 0, "Vzz_axis": "along c (towards a neighbouring Sn)"}}}, "structure": {"cell": {"a": 4.66, "c": 7.454}, "sites": [["Dy", "2a", 0, 0, 0], ["Au", "2b", "1/3", "2/3", 0.1682], ["Sn", "2b", "1/3", "2/3", 0.7737]], "relaxed_in": "r²SCAN", "starting_structure": "a calculated one from the Materials Project"}, "ground_state": {"method": "r²SCAN", "program": "our DFT code", "energy_above_hull_meV_per_atom": 58, "magnetic_order_without_4f_moments": "none"}, "notes_on_the_results": {"notes": ["The parameters are for atoms at rest. Velocities are for the γ ray of 77.3 keV. The splitting has the sign of eQVzz, for the ground level's tabulated quadrupole moment Q of +547 mb (Stone, IAEA, INDC(NDS)-0833, 2021).", "At Au the isomer shift comes out as +3.31 mm/s.", "By Löwdin's projections in our DFT code, Au's d orbitals hold 9.57 electrons, and dxy + dx²−y² − (dxz + dyz)/2 − dz² is −0.06, with z along the axis of Vzz. These counts move charge from anions to cations, so they compare only between sites with like neighbours, and to about 0.03 electron. A positive imbalance makes Vzz more positive, but uneven p orbitals, which aren't counted, often outweigh it.", "The isomer shift is against a source in Pt, from the density at the nucleus by a straight line that is fitted to the measured shifts of 12 sites. It misses those by nearly a fifth of their range, so the shift isn't given as a value. Any hyperfine field from the 4f moments of Dy is left out.", "The remaining notes are on the crystal's structure and ground state.", "The crystal lies 58 meV per atom above another structure of this formula, one built by analogy with a form of HoAuSn, in space group F-43m."]}, "run_times": {"this_property": ["Our DFT code, r²SCAN single point with electric field gradients (6 atoms, 3,300 k-points): 83 s on 4 vCPUs (Intel Xeon).", "Our DFT code, r²SCAN single point with electric field gradients on a coarser k-mesh as a check (6 atoms, 1,764 k-points): 86 s on 4 vCPUs (Intel Xeon).", "Our DFT code, r²SCAN single point (6 atoms, 847 k-points): 24 s on 4 vCPUs (AMD EPYC).", "Together these used 13 vCPU-minutes."]}}